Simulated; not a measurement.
{"formula": "Ba2CaTe3", "space_group": "P-3m1", "property": "point defect", "of": {"defect": "Li on Ca's site"}, "method": {"name": "DD-RSH-CAM supercell at one k-point, with the atoms held where r²SCAN+rVV10 left them after a search in PBEsol, and corrected for its size", "program": "VASP 6.6.1, with our DFT code for the band gap and the permittivities, and pydefect 0.10.1 for the correction", "known_error": "Four deep acceptors' levels were 0.4 to 1.2 eV deeper than measured."}, "notes": ["Charges from +1 to −1 were calculated, in a supercell of 48 atoms whose images lie 9.6 Å apart. There, at one mean-value k-point, away from Γ, VASP relaxed eleven defect structures with PBEsol, and then, with r²SCAN+rVV10, the best at each charge that the defect held. A relaxation stops, often at its first step in the second functional, once it is predicted to gain under 4 meV more in the first or 8 meV in the second, and that gain is counted. One that runs out of steps may have up to 50 meV left. The size correction (after Kumagai and Oba) uses a static permittivity of 11.4 to 11.5 by axis.", "VASP then ran DD-RSH-CAM on four of the defect's structures and on the perfect cell, with the atoms held. Those are the states that were stable in r²SCAN or might become so, and the hybrid hasn't tested any other charge. The valence-band top is the perfect cell's highest level, moved by r²SCAN's step from its k-point to the true top, and the gap of 2.6 eV is DD-RSH-CAM's by our DFT code. These values leave out spin–orbit coupling, which narrows the ground state's gap by 0.24 eV. DD-RSH-CAM's share of exact exchange falls from 100% at short range to 18% at long range, which is the inverse of the crystal's electronic permittivity, and is half way between at 0.4 Å.", "The exact exchange is cut off at 7.7 Å, the radius of a sphere of the supercell's volume, but the nearest images lie only 9.6 Å apart. A bond's or an ion's electrons spread over an Å or two, so they partly exchange with their own copies, which lowers the valence band, and can put a level in DD-RSH-CAM too high in the gap by perhaps 0.2 eV.", "The remaining notes are on the crystal's structure and ground state.", "The gap in r²SCAN+rVV10 is typically 20 to 30% too narrow, by our tests.", "With spin–orbit coupling a gap in r²SCAN+rVV10 is usually too narrow, so it needn't be nearer the real one than the gap without."], "caution": "Some of these results are doubtful; see the notes after them.", "values": {"stable_charges": null, "transition_levels": null}, "structure": {"cell": {"a": 4.797, "c": 11.804}, "sites": [["Ba", "2d", "1/3", "2/3", 0.3227], ["Ca", "1a", 0, 0, 0], ["Te", "1b", 0, 0, 0.5], ["Te", "2d", "1/3", "2/3", 0.8551]], "relaxed_in": "r²SCAN+rVV10", "starting_structure": "a calculated one from the Open Quantum Materials Database"}, "ground_state": {"method": "r²SCAN+rVV10", "program": "our DFT code", "energy_above_hull_meV_per_atom": 24, "magnetic_order": "none"}, "notes_on_the_results": {"notes": ["Its levels in DD-RSH-CAM aren't settled, since the exact exchange reaches too far for a supercell of this shape.", "Counting from the valence-band top, the study from r²SCAN+rVV10's energies, in HSE06's gap of 2.2 eV, has (0/−1) at 0.35 eV. That puts (0/−1) 1.83 eV below HSE06's conduction-band bottom. That study's energy at a charge of 0 isn't plain r²SCAN's, whose self-interaction tends to spread a carrier. The trapped hole's energy is taken from its orbital, as calculated in the same structure without that carrier.", "These further numbers aren't settled. By DD-RSH-CAM's own states, at +1, 0 and −1, the metastable (0/−1) lies 0.41 eV above the valence-band top, and (+1/−1) lies 0.53 eV above the valence-band top."]}, "run_times": {"this_property": ["Our DFT code, r²SCAN DFPT permittivity and Born charges with their ground state (6 atoms, 72 k-points, further k-points of its own for the field's response): 33 s on 4 vCPUs (Intel Xeon).", "Our DFT code, RPA@r²SCAN dielectric matrix at one q-point with its ground state (6 atoms, 4 k-points, 981 empty bands, 150 eV screening cutoff): 17 s on 16 vCPUs (Intel Xeon).", "Our DFT code, DD-RSH-CAM single point (6 atoms, 50 k-points): 50 s on 16 vCPUs (Intel Xeon).", "Our DFT code, DD-RSH-CAM's screened stand-in single point with band energies (6 atoms, 50 k-points, bands at 1 k-point): 78 s on 16 vCPUs (Intel Xeon).", "Our DFT code, r²SCAN single point, 2 runs (6 atoms): 6 s (50 k-points) and 13 s (243 k-points) on 4 vCPUs (AMD EPYC).", "Our DFT code, r²SCAN single point with band energies, 2 runs (6 atoms, 50 k-points): 10 s (bands at 20 k-points) and 15 s (bands at 52 k-points) on 4 vCPUs (AMD EPYC).", "Our DFT code, HSE06 single point with band energies (6 atoms, 50 k-points, bands at 1 k-point): 29 s on 16 vCPUs (AMD EPYC).", "Our DFT code, r²SCAN single point with band energies (6 atoms, 72 k-points, bands at 4 k-points): 6 s on 4 vCPUs (AMD EPYC).", "Our DFT code, r²SCAN DFPT Γ-point phonons, permittivity and Born charges with their ground state (6 atoms, 72 k-points, further k-points of its own for the field's response): 21 s on 16 vCPUs (AMD EPYC).", "pydefect, finite-size charge corrections, 18 runs: 2 to 3 s each on 4 vCPUs (AMD EPYC), summing to 44 s.", "Its runs, timed or not, include those on the perfect crystal, and the semilocal search for the defect's structures."]}}